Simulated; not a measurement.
{"formula": "BP", "space_group": "P6_3mc", "property": "core-level shift in X-ray photoemission", "of": {"line": "B 1s", "reference": "ZrB₂, in space group 191"}, "method": {"name": "r²SCAN without spin–orbit coupling, with a core electron taken out of one atom in a supercell of 72 atoms, and the valence electrons relaxed (ΔSCF). Our own script subtracts the reference crystal's result", "program": "VASP 6.6.1, with our DFT code and pydefect 0.10.1 for a charged supercell's images", "known_error": "In our tests on 31 lines of mostly covalent crystals with a gap and no oxygen or halogen, it missed the measured shifts by 0.3 eV on average, usually too high, and by about 0.9 in diamond, AlN and ZnS, while in ionic oxides most shifts were about 1 eV too high."}, "notes": ["The hole leaves the supercell charged. The screening part includes a correction of +0.25 eV for its periodic images, with the electrons' permittivity of 8.5 to 9.0 that our DFT code gives in r²SCAN.", "Counted from the valence band's top, as the known error's measurements of such crystals are too, a shift tells as much of that top as of the atom's charge. Counted from the Fermi level, as most spectra are, the line would lie higher by up to that top's real distance from the conduction band. The top is r²SCAN's, whose error differs between kinds of state, so a small shift between two crystals with unlike tops may be the functional's.", "A positive shift is a higher binding energy than the reference's. The initial-state part is from the level's depth in the ground state, and the screening part is positive where the hole is screened less well than in the reference. Satellites, vibrations and surfaces are left out.", "The level's depth is from the crystal's own cell, and the screening part from two runs of the supercell with the same settings, with the hole and without. There the hole's atom is a species of its own, and the others may have softer PAW files.", "The reference was calculated at its measured structure.", "The remaining notes are on the crystal's structure and ground state.", "A real form can lie above another if it is made at high pressure or temperature. DFT can also misrank two forms, as r²SCAN puts rutile above anatase, and hcp Co above bcc.", "The gap in r²SCAN is typically 20 to 30% too narrow, by our tests."], "structure": {"cell": {"a": 3.191, "c": 5.295}, "sites": [["B", "2b", "1/3", "2/3", 0], ["P", "2b", "1/3", "2/3", 0.3742]], "relaxed_in": "r²SCAN", "starting_structure": "a calculated one from the Materials Project"}, "values": {"binding_energy_from_the_valence_band_top_eV": 188.08, "binding_energy_shift_eV": 0.18, "initial_state_part_eV": -0.21, "screening_part_eV": 0.38, "counted_from": "the valence band's top", "reference_counted_from": "the Fermi level"}, "ground_state": {"method": "r²SCAN", "program": "our DFT code", "energy_above_hull_meV_per_atom": 14, "magnetic_order": "none"}, "notes_on_the_results": {"notes": ["The remaining notes are on the crystal's structure and ground state.", "The crystal lies 14 meV per atom above another structure of this formula, a measured one (COD 9008835) in space group F-43m."]}, "run_times": {"this_property": ["Our DFT code, r²SCAN DFPT permittivity and Born charges with their ground state (4 atoms, 486 k-points, 600-point k-mesh for the field's response in a reduced basis): 15 s on 4 vCPUs (AMD EPYC).", "pydefect, image-charge correction: 2 s on 4 vCPUs (AMD EPYC).", "Its runs, timed or not, include those on its reference."]}}